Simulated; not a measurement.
{"material": "amorphous SiO₂/largely crystalline HfO₂ with an oxide layer of 50% Gd and 50% La, at 10.9×10¹⁴ cations/cm²", "family": "thinner and thicker dipole layers between amorphous silica and largely crystalline hafnia", "design": {"dopant": "Gd", "codopant": "La", "share": 50, "cations": 12}, "added_cations_1e14_per_cm2": {"Gd": 5.44, "La": 5.44}, "method": "Learned potentials made this structure. NEP89 quenched the two films, and PET-MAD relaxed them, and then, with every mass set to 25 u, melted the middle of the stack at 5000 K, held it at 3200 K for 4.5 ps, cooled it to 1400 K in 9 ps and then to 100 K, and relaxed it. r²SCAN in VASP at 420 eV (PAW, Γ point, dipole correction) then relaxed it for up to 12 steps, towards 0.12 eV/Å. Atoms tagged 0 stayed where the potentials put them, and those tagged 2 moved as one body. A threshold shift is the vacuum step of a blank, which is the same stack with a layer of HfO₂, less this stack's. The learned potential is poor for open 4f shells, so it melted Y in place of Gd, and only the DFT relaxation tells the two apart. There Gd is trivalent, with its 4f electrons held in the core, so their levels are left out of the gap. Our DFT code has no PAW file of Eu, Gd or Yb with 4f in the core, so VASP calculated these cells. The undoped ones are our DFT code's. The blank's layer has as many cations as this one. What HSE06 adds to the blank is taken from a blank with eight. No cell was tested for whether bonds still join the silica to the hafnia.", "check_against_measurements": "At this dose the method failed its check. With La, Al and Y, mean shifts from the blank were 0.37 V off, where predicting no shift gives 0.29, though the three came out in the measured order. From the stack with no layer, which wasn't the check's zero, they were 0.20 V off. The measured values were interpolated or scaled from other doses, and the other elements and quantities are unchecked at this one. Measured with Gd alone, in other stacks: about −0.35 V from a cap of unknown dose, though +0.11 V without the gate's silicon overlayer (Caraveo-Frescas et al., Applied Physics Letters, 2012). Measured with La alone, in other stacks: −55 mV for each 10¹⁴/cm² (Suarez-Segovia et al., IEEE Electron Device Letters), and −0.35 V from a cap of unknown dose (Sato et al., VLSI Symposium 2008).", "limits": "There is no silicon channel, gate metal or fixed charge, and the layer was put at the interface by hand. The potentials have no explicit long-range electrostatics. PET-MAD's energies favour large dipoles more than r²SCAN's do, so it probably exaggerates differences between layers. The slab's free faces can set its gap. The melt's height is fixed by an assumed volume for each oxide, which the added thickness mostly repeats.", "note": "This is one small glass. Its step scatters from glass to glass by 0.6 to 1.2 V, depending on the layer, so only the mean of many is a prediction. A state's shares are of its weight inside VASP's PAW spheres, and another division would give other shares.", "zero_of_the_shifts": "The blank only adds HfO₂ to HfO₂, which should shift nothing, yet its vacuum step lies 0.41 ± 0.05 V from that of the stack with no layer, for an unknown cause. So the zero of these shifts is unsure by about that much, and those from the blank were mostly more negative than the measured ones.", "threshold_shift_of_all_cells_V": {"mean": -0.717, "standard_error": 0.077, "cells": 127, "mean_from_the_stack_with_no_layer": -0.307}, "r2SCAN": {"vacuum_step_hafnia_less_silica_eV": -1.141, "slab_gap_eV": 4.172, "highest_filled_state_shares": {"O": 0.92, "Si": 0.0, "Hf": 0.06, "La": 0.0, "Gd": 0.02}, "lowest_empty_state_shares": {"O": 0.13, "Si": 0.0, "Hf": 0.84, "La": 0.01, "Gd": 0.02}, "threshold_shift_V": -0.573, "largest_force_left_eV_per_angstrom": 0.207, "dopants": {"Gd": {"effective_coordination_number": 5.47, "oxygen_bond_angstrom": 2.309, "share_of_its_oxygens_on_Si": 0.32, "share_of_its_oxygens_on_Hf": 0.57}, "La": {"effective_coordination_number": 5.17, "oxygen_bond_angstrom": 2.436, "share_of_its_oxygens_on_Si": 0.44, "share_of_its_oxygens_on_Hf": 0.52}}, "Si_O_Si_bridges": 39, "oxygens_on_one_Si": 18, "O_O_bonds": 0}, "structure_from_the_learned_potentials": {"cell_angstrom": [10.5, 10.5, 31.0], "elements": "O Si Si O O Si Si O O Si O O O O O O Si Si O O O O O Si O O O O O Si O O Si Si Si O O O O O Si O Si O O Si O Si O O O O O O Si Si Si O Si O Si O O O O O Si Si Si O O O O O O O Hf O O Hf Hf O Hf O Hf O O Hf O O O Hf O O Hf O Hf O O Hf O O O O Hf O O O Hf Hf O O O Hf O Hf O Hf O O O Hf O Hf O Hf O O O Hf O O Hf O O Hf O Hf O O O Hf O O O La O O O O La Gd O O O O O O La Gd Gd La O O Gd Gd O O La O Gd O La O", "tags": "011101101001001000001100111100000101100011010011010001100011010011011000122121121211212112122221111211222212211222212111211221121211122122112122111111111111111111111111111111", "positions_angstrom": [[3.617, 1.126, 7.602], [1.26, 8.762, 11.664], [9.179, 7.754, 12.585], [7.791, 0.89, 10.196], [2.63, 7.328, 5.775], [8.551, 4.123, 12.148], [8.247, 10.068, 16.445], [6.095, 4.151, 6.012], [7.717, 2.729, 12.268], [1.507, 3.139, 6.398], [9.418, 0.23, 6.229], [3.441, 5.535, 11.37], [2.141, 4.634, 6.159], [0.182, 6.115, 6.221], [5.936, 2.735, 10.415], [10.441, 2.784, 6.066], [6.279, 2.517, 6.202], [1.749, 6.162, 6.551], [7.219, 9.412, 7.081], [8.988, 1.961, 8.152], [1.937, 10.12, 12.145], [1.257, 6.561, 18.407], [2.459, 2.173, 5.501], [8.832, 9.543, 7.182], [7.536, 8.054, 12.724], [6.074, 6.517, 10.999], [8.981, 4.39, 10.588], [9.813, 3.82, 13.078], [9.32, 8.074, 6.786], [2.61, 7.685, 8.871], [4.846, 8.746, 6.542], [6.202, 2.205, 7.801], [6.778, 5.261, 7.003], [1.102, 7.857, 17.356], [9.443, 6.507, 7.157], [10.34, 1.311, 10.448], [5.523, 6.526, 13.669], [1.699, 2.822, 7.993], [9.465, 6.393, 8.789], [7.808, 2.2, 5.751], [1.975, 5.826, 11.884], [7.522, 5.263, 12.713], [3.26, 8.761, 6.318], [0.845, 5.458, 10.731], [5.09, 1.649, 5.486], [9.194, 1.832, 6.527], [2.796, 1.717, 10.1], [6.618, 6.644, 12.532], [9.324, 9.931, 8.68], [1.634, 7.357, 12.508], [3.969, 6.852, 9.184], [2.619, 8.9, 7.796], [6.53, 4.688, 8.502], [9.21, 6.816, 11.283], [6.963, 1.73, 11.252], [3.077, 2.262, 8.629], [6.088, 8.315, 7.448], [6.265, 6.781, 6.958], [9.808, 5.762, 10.243], [9.814, 0.01, 16.614], [3.602, 1.123, 5.971], [6.203, 0.715, 12.244], [8.343, 5.433, 6.658], [1.749, 6.509, 8.159], [9.546, 7.044, 13.982], [5.516, 2.646, 17.736], [5.746, 3.326, 8.88], [9.223, 0.914, 9.397], [5.093, 7.547, 10.191], [5.972, 8.356, 9.081], [3.092, 10.142, 5.468], [4.138, 3.494, 8.729], [3.521, 7.802, 19.529], [0.256, 7.863, 23.508], [0.305, 9.614, 25.463], [1.189, 4.337, 19.653], [1.671, 9.612, 23.988], [4.341, 3.815, 15.328], [6.706, 9.627, 21.845], [6.92, 2.606, 24.007], [2.737, 5.801, 19.727], [5.509, 0.86, 23.518], [5.475, 0.882, 21.415], [3.436, 2.244, 12.916], [9.512, 4.357, 25.099], [4.13, 5.669, 21.129], [8.364, 9.61, 25.528], [0.552, 0.844, 17.987], [4.596, 0.042, 14.907], [8.031, 4.356, 23.72], [6.627, 6.068, 21.845], [6.92, 6.107, 24.006], [3.107, 9.61, 25.522], [8.366, 6.11, 25.528], [1.671, 2.612, 23.985], [1.471, 6.258, 21.581], [10.432, 7.853, 21.429], [4.086, 9.865, 21.393], [10.104, 2.716, 17.669], [6.923, 9.608, 24.002], [9.245, 8.031, 19.806], [1.416, 9.352, 21.534], [5.55, 2.606, 25.479], [5.504, 4.355, 23.52], [1.67, 6.112, 23.988], [2.786, 7.863, 23.704], [6.677, 4.39, 19.71], [8.034, 7.858, 23.715], [9.51, 7.859, 25.098], [5.575, 4.27, 21.364], [9.531, 0.6, 19.428], [5.506, 7.851, 23.52], [8.364, 2.606, 25.532], [9.512, 0.859, 25.097], [5.551, 6.104, 25.479], [0.18, 4.721, 17.861], [0.254, 4.361, 23.507], [2.734, 9.688, 19.923], [1.909, 4.975, 13.281], [10.183, 7.517, 16.628], [0.307, 2.612, 25.464], [5.537, 4.453, 16.787], [6.606, 2.589, 21.964], [4.253, 4.36, 25.1], [5.549, 9.608, 25.469], [3.802, 2.297, 18.659], [1.57, 0.955, 19.809], [2.788, 0.86, 23.702], [6.775, 0.83, 19.937], [4.253, 7.859, 25.1], [9.448, 5.936, 21.38], [1.316, 2.609, 21.951], [0.074, 1.022, 21.277], [2.784, 4.364, 23.704], [0.306, 6.11, 25.465], [8.009, 9.672, 20.113], [0.259, 0.866, 23.506], [4.254, 0.859, 25.099], [1.316, 9.271, 18.211], [9.405, 9.781, 21.646], [8.037, 0.858, 23.712], [0.185, 4.297, 21.422], [3.108, 2.611, 25.515], [3.107, 6.113, 25.52], [6.51, 8.117, 19.644], [5.452, 8.621, 17.655], [3.684, 4.501, 18.448], [4.382, 2.54, 20.611], [2.303, 1.795, 17.281], [0.995, 1.853, 14.407], [3.999, 0.299, 11.41], [8.257, 6.448, 16.096], [0.111, 4.832, 15.883], [7.525, 9.954, 17.903], [10.167, 8.961, 12.122], [9.462, 2.777, 20.902], [7.354, 4.304, 16.009], [7.73, 0.729, 15.381], [7.875, 2.547, 18.966], [7.841, 6.278, 19.926], [6.417, 9.993, 14.097], [1.129, 2.26, 12.064], [7.573, 8.708, 15.733], [4.485, 8.599, 11.217], [3.18, 1.74, 15.067], [5.104, 7.813, 21.367], [8.906, 5.346, 18.184], [4.081, 0.224, 18.8], [9.537, 2.655, 15.158], [6.125, 6.461, 17.126], [1.038, 6.492, 14.742], [1.738, 8.298, 10.149], [4.494, 4.368, 12.997], [2.219, 7.639, 16.202]]}, "structure_after_r2SCAN": {"cell_angstrom": [10.5, 10.5, 31.0], "elements": "O Si Si O O Si Si O O Si O O O O O O Si Si O O O O O Si O O O O O Si O O Si Si Si O O O O O Si O Si O O Si O Si O O O O O O Si Si Si O Si O Si O O O O O Si Si Si O O O O O O O Hf O O Hf Hf O Hf O Hf O O Hf O O O Hf O O Hf O Hf O O Hf O O O O Hf O O O Hf Hf O O O Hf O Hf O Hf O O O Hf O Hf O Hf O O O Hf O O Hf O O Hf O Hf O O O Hf O O O La O O O O La Gd O O O O O O La Gd Gd La O O Gd Gd O O La O Gd O La O", "tags": "011101101001001000001100111100000101100011010011010001100011010011011000122121121211212112122221111211222212211222212111211221121211122122112122111111111111111111111111111111", "positions_angstrom": [[3.617, 1.126, 7.602], [1.344, 8.593, 11.727], [9.244, 7.616, 12.496], [7.752, 0.832, 10.15], [2.63, 7.328, 5.775], [8.581, 4.004, 12.051], [8.15, 9.583, 16.049], [6.095, 4.151, 6.012], [7.782, 2.584, 12.236], [1.507, 3.139, 6.398], [9.418, 0.23, 6.229], [3.594, 5.396, 11.27], [2.141, 4.634, 6.159], [0.182, 6.115, 6.221], [5.959, 2.73, 10.415], [10.441, 2.784, 6.066], [6.279, 2.517, 6.202], [1.749, 6.162, 6.551], [7.219, 9.412, 7.081], [8.988, 1.961, 8.152], [2.107, 9.871, 12.293], [1.077, 5.998, 18.148], [2.459, 2.173, 5.501], [8.832, 9.543, 7.182], [7.615, 7.91, 12.444], [6.148, 6.361, 10.835], [9.001, 4.266, 10.484], [9.838, 3.786, 13.001], [9.32, 8.074, 6.786], [2.61, 7.685, 8.871], [4.846, 8.746, 6.542], [6.202, 2.205, 7.801], [6.778, 5.261, 7.003], [0.878, 7.314, 17.132], [9.443, 6.507, 7.157], [10.304, 1.286, 10.461], [5.627, 6.551, 13.558], [1.699, 2.822, 7.993], [9.465, 6.393, 8.789], [7.808, 2.2, 5.751], [2.087, 5.61, 11.681], [7.503, 5.105, 12.61], [3.26, 8.761, 6.318], [0.954, 5.238, 10.527], [5.09, 1.649, 5.486], [9.194, 1.832, 6.527], [2.769, 1.686, 10.075], [6.672, 6.516, 12.366], [9.324, 9.931, 8.68], [1.658, 7.078, 12.382], [3.969, 6.852, 9.184], [2.619, 8.9, 7.796], [6.53, 4.688, 8.502], [9.419, 6.619, 11.269], [6.929, 1.642, 11.23], [3.077, 2.262, 8.629], [6.088, 8.315, 7.448], [6.265, 6.781, 6.958], [9.889, 5.608, 10.146], [9.73, -0.514, 16.215], [3.602, 1.123, 5.971], [6.104, 0.629, 12.162], [8.343, 5.433, 6.658], [1.749, 6.509, 8.159], [9.488, 6.858, 13.877], [5.23, 2.023, 17.361], [5.746, 3.326, 8.88], [9.2, 0.901, 9.394], [5.146, 7.472, 10.18], [5.972, 8.356, 9.081], [3.092, 10.142, 5.468], [4.138, 3.494, 8.729], [3.317, 7.256, 19.214], [0.14, 7.314, 23.088], [0.189, 9.065, 25.043], [1.125, 3.738, 19.31], [1.555, 9.063, 23.568], [4.22, 3.604, 15.19], [6.603, 9.112, 21.46], [6.804, 2.057, 23.586], [2.593, 5.274, 19.421], [5.392, 0.312, 23.098], [5.369, 0.348, 21.034], [3.506, 2.046, 12.802], [9.395, 3.808, 24.678], [3.998, 5.119, 20.794], [8.247, 9.061, 25.108], [0.396, 0.294, 17.648], [4.472, -0.426, 14.837], [7.915, 3.806, 23.3], [6.525, 5.476, 21.416], [6.804, 5.558, 23.586], [2.99, 9.062, 25.102], [8.249, 5.561, 25.108], [1.554, 2.062, 23.565], [1.348, 5.666, 21.227], [10.286, 7.334, 21.037], [3.973, 9.363, 20.981], [9.928, 2.141, 17.293], [6.807, 9.059, 23.582], [9.114, 7.534, 19.418], [1.311, 8.776, 21.169], [5.434, 2.057, 25.058], [5.388, 3.806, 23.1], [1.553, 5.564, 23.568], [2.67, 7.314, 23.284], [6.382, 3.862, 19.162], [7.918, 7.309, 23.294], [9.394, 7.31, 24.678], [5.437, 3.724, 20.94], [9.418, 0.08, 19.069], [5.389, 7.302, 23.099], [8.248, 2.056, 25.111], [9.396, 0.31, 24.677], [5.434, 5.555, 25.059], [0.063, 4.106, 17.584], [0.138, 3.812, 23.086], [2.586, 9.146, 19.569], [1.982, 4.617, 12.986], [9.919, 7.005, 16.506], [0.191, 2.063, 25.044], [5.39, 3.999, 16.758], [6.496, 2.074, 21.543], [4.137, 3.811, 24.68], [5.433, 9.059, 25.049], [3.593, 1.735, 18.376], [1.45, 0.422, 19.465], [2.672, 0.311, 23.282], [6.646, 0.299, 19.551], [4.137, 7.31, 24.68], [9.336, 5.431, 20.964], [1.165, 2.074, 21.554], [-0.057, 0.525, 20.893], [2.668, 3.815, 23.284], [0.19, 5.561, 25.044], [7.896, 9.17, 19.735], [0.143, 0.317, 23.086], [4.138, 0.31, 24.678], [1.132, 8.743, 17.94], [9.299, 9.244, 21.262], [7.92, 0.309, 23.291], [0.044, 3.776, 21.035], [2.991, 2.062, 25.095], [2.991, 5.564, 25.099], [6.402, 7.694, 19.243], [5.357, 8.282, 17.238], [3.582, 3.995, 18.157], [4.247, 1.982, 20.282], [2.095, 1.335, 17.009], [0.929, 1.599, 14.184], [3.962, 0.158, 11.255], [8.086, 5.905, 15.774], [-0.081, 4.336, 15.645], [7.443, 9.593, 17.523], [10.253, 8.832, 12.121], [9.337, 2.267, 20.489], [7.186, 3.73, 15.873], [7.643, 0.207, 14.954], [7.719, 2.007, 18.528], [7.68, 5.765, 19.477], [6.164, 9.43, 13.758], [1.18, 2.276, 11.993], [7.38, 8.223, 15.45], [4.694, 8.461, 11.364], [3.15, 1.375, 14.918], [4.974, 7.286, 20.95], [8.801, 4.651, 17.943], [3.912, -0.326, 18.404], [9.35, 2.163, 14.85], [6.06, 5.991, 16.94], [0.888, 5.946, 14.503], [1.815, 8.304, 10.163], [4.56, 4.146, 12.965], [1.989, 7.127, 15.966]]}, "run_times": ["melt and quench of 2 cells with the learned potential PET-MAD, 64 runs (174 atoms): 2,532 to 4,941 s each on 4 vCPUs (AMD EPYC, Intel Xeon).", "r²SCAN relaxation in VASP, 127 runs (174 atoms): 2,236 to 8,205 s each on 16 vCPUs (AMD EPYC, Intel Xeon).", "HSE06 single point in VASP, 4 runs (174 atoms): 1,864 to 2,504 s each on 16 vCPUs (AMD EPYC, Intel Xeon)."]}